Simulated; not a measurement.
{"material": "perovskite SrSnO₃, as a (001) film at −2% biaxial strain", "wanted": "its permittivity, soft modes and gap, as a capacitor's dielectric", "series": ["perovskite SrMO₃, as a (001) film at −2% biaxial strain: M changes", "perovskite ASnO₃, as a (001) film at −2% biaxial strain: A changes", "perovskite SrSnO₃, as a (001) film under biaxial strain: the strain changes", "perovskite SrSnO₃, as a (hkl) film at −2% biaxial strain: the film's plane changes"], "method": "Plane-wave PAW DFT in VASP 6.6.1 (a patched build, r10), at 0 K and without spin, in a neutral periodic cell, Sr₄Sn₄O₁₂. It has a cutoff of 600 eV, mostly the GW potentials, a correction for Pulay stress, and 16 k-points, moved a quarter of a step off Γ. The learned potential PET-MAD searched for distortions from 34 shaken starts, in 2 orientations, and PBEsol relaxed its lowest 3 minima and went on from the lowest. Each functional relaxed the atoms and the lattice itself, and went on downhill wherever a vibration at Γ was unstable, alone or with a strain, whose stiffness was taken from the learned potential. So only distortions with this cell's period were tried. The film is a bulk cell with no surfaces, which can stretch and shear out of its plane. Its strain is counted from the stress-free cell's lattice in the same functional, made cubic at its own volume, and is positive in tension. Force constants are by central differences: along all 57 directions in PBEsol, and along the soft and polar ones (14 in r²SCAN+rVV10 and 10 in the LDA) in the others, with PBEsol's between the rest. Optical permittivities and Born charges are by perturbation theory, which VASP doesn't have for meta-GGAs. So each permittivity that is labelled r²SCAN+rVV10 has that functional's structure and forces, but PBEsol's optical part and Born charges on that structure. For fields of 1 MV/cm, the atoms are relaxed at fixed strain under the field's forces on their zero-field Born charges, with the symmetry that the field leaves. Gaps are on a finer mesh through Γ. A hybrid's is for the r²SCAN+rVV10 structure, as PBEsol's gap there plus the hybrid's change from it on a coarse mesh. The dielectric-dependent hybrid is PBE0 with its share of exact exchange set to 1 over PBEsol's mean optical permittivity there.", "definitions": "Permittivities are relative and at fixed strain, for one domain with classical ions at 0 K, and have no part from moving walls, hopping defects or carriers. a, b and c are the conventional axes of the ideal perovskite structure, as this cell deforms them. Where it shears them, values along a, b and c are along the three perpendicular directions that lie nearest to them. A mean is a third of the trace. A numerical range is for every force constant being 0.1 eV/Å² stiffer or softer, and a permittivity is given as over a value where a direction that carries a dipole is too flat to resolve. The permittivity between two fields is the change in electric displacement over the change in field, each applied to the relaxed cell. An axis's soft mode is the lowest transverse vibration that gives at least a tenth of the ions' permittivity along it, or else the one that gives most. Where several give about a tenth, a slight change in the forces can change which that is. Even with no strain, a film's plane can split equal vibrations, and so their share. A negative frequency is an imaginary one. A polar distortion is one that allows a polarisation which the ions on their ideal sites wouldn't, and may be only a dopant's off-centring. Shifts are from the nearest ideal sites, less the anions' mean shift. Their polarisation has no part from the electrons, and includes that of the atoms that move around a dopant or vacancy, which isn't ferroelectricity. Space groups hold within 0.012 Å, and coordinations are Hoppe's effective ones. A cell's framework is the bonds of the cations on Sn's sites, up to 1.3 times each one's mean length. The cell counts as its phase while it keeps most of the ideal framework's bonds, gains few others, and keeps roughly its shape, so it may be tilted, distorted, or rebuilt around a dopant.", "known_errors": ["Against measurements, where the first method is judged by marks that were set beforehand. In these checks alone, a cell with any polar distortion counts as having a 1/ε of 0, since none of the measured crystals is ferroelectric.", "1/ε of zirconates, hafnates, scandates and like perovskites at room temperature, in r²SCAN+rVV10, PBEsol and the LDA: 22 values are off by a mean 10%, 13% and 11%, or with signs −2.5%, −8% and −2.3% (mark 20%). That passes.", "1/ε between undoped oxides or their axes, in r²SCAN+rVV10, PBEsol and the LDA: 20 changes are off by 23%, 24% and 26% of their mean size (mark 50%); the sign is right in 20, 20 and 20 of 20 (mark 80%). That passes. Scored again afterwards, with each polar cell's own permittivity: 20 changes are off by 24%, 26% and 26% of their mean size; the sign is right in 20, 19 and 20 of 20.", "Anatase's soft mode under strain, with no measurement on strained rutile, in r²SCAN+rVV10, PBEsol and the LDA: 3 changes are off by 113%, 121% and 62% of their mean size (mark 50%); the sign is right in 3, 3 and 3 of 3 (mark 100%). That misses.", "The permittivity in a field has no check against measurements for such oxides.", "Undoped oxides' soft modes at room temperature, in r²SCAN+rVV10, PBEsol and the LDA: 11 values are off by a mean 17%, 27% and 15%, or with signs −14%, −27% and −9% (mark 15%). That misses.", "Lattice constants from rutile to RuO₂, IrO₂ and SnO₂, in r²SCAN+rVV10, PBEsol and the LDA: 6 changes are off by 10%, 17% and 16% of their mean size (mark 20%); the sign is right in 6, 6 and 6 of 6 (mark 100%). That passes.", "Undoped oxides' lattice constants at room temperature, in r²SCAN+rVV10, PBEsol and the LDA: 12 values are off by a mean 0.2%, 0.3% and 1.2%, or with signs −0.2%, −0.3% and −1.2% (mark 0.5%). That passes.", "Undoped oxides' optical permittivity, which for the first method is PBEsol's on its structure, in r²SCAN+rVV10, PBEsol and the LDA: 7 values are off by a mean 15%, 16% and 15%, or with signs 15%, 16% and 15% (mark 10%). That misses.", "Undoped oxides' gaps, mostly optical ones, in HSE06, the dielectric-dependent hybrid, r²SCAN+rVV10, PBEsol and the LDA: 18 values are off by a mean 8%, 6%, 29%, 42% and 40%, or with signs −2.6%, 3.0%, −29%, −42% and −40% (mark 10%); 11 changes are off by 38%, 20%, 38%, 48% and 43% of their mean size (mark 50%); the sign is right in 10, 11, 10, 9 and 10 of 11 (mark 80%). That passes.", "A ferroelectric cell's permittivity is that of one frozen domain. So a dopant or strain that makes it more polar can lower it here, and yet raise it at room temperature, by bringing the Curie point nearer. No such permittivity has a check against measurements.", "A finer k-mesh moved a soft mode's force constant by up to 0.1 eV/Å² in rutile, anatase and SrTiO₃, which is about 3% of a permittivity of 100, and 30% of one of 1,000. Equivalent axes can differ by as much. Four cases were repeated whole on finer meshes, which moved their gaps by under 1%.", "In the first 63 repeats in Quantum ESPRESSO, with other potentials, PBEsol's 1/ε differed by a median 3%. Soft crystals differed more: KTaO₃'s permittivity was about 330 here and 2,500 there, and BaO's 109 and 75.", "The learned potential slightly favours polar forms. Of the first 135 cells that were searched again from another seed, two ended lower, by 1 and 4 meV per formula unit. "], "static_permittivity_normal_to_the_film": {"r²SCAN+rVV10": 17.6, "PBEsol": 18.2, "LDA": 17.0}, "static_permittivity_along_a_b_c": {"r²SCAN+rVV10": [14.8, 14.6, 17.6], "PBEsol": [14.6, 15.8, 18.2], "LDA": [13.9, 14.9, 17.0]}, "mean_static_permittivity": {"r²SCAN+rVV10": 15.7, "PBEsol": 16.2, "LDA": 15.3}, "principal_static_permittivities": {"r²SCAN+rVV10": [13.5, 14.6, 18.8], "PBEsol": [14.1, 15.8, 18.7], "LDA": [13.4, 14.9, 17.5]}, "optical_permittivity_along_a_b_c": {"PBEsol on the r²SCAN+rVV10 structure": [4.33, 4.33, 4.42], "PBEsol": [4.38, 4.37, 4.46], "LDA": [4.28, 4.26, 4.36]}, "normal to the film": {"static_permittivity's_numerical_range": {"r²SCAN+rVV10": [17.3, 17.9], "PBEsol": [17.9, 18.5], "LDA": [16.8, 17.3]}, "permittivity_between_fields_of_±1_MV_per_cm": {"r²SCAN+rVV10": 17.6, "PBEsol": 18.1, "LDA": 17.0}, "polarisation_gained_in_each_field_uC_per_cm2": {"r²SCAN+rVV10": [1.47, 1.47], "PBEsol": [1.52, 1.52], "LDA": [1.41, 1.41]}, "energy_stored_in_each_field_J_per_cm3": {"r²SCAN+rVV10": [0.73, 0.73], "PBEsol": [0.76, 0.76], "LDA": [0.7, 0.7]}}, "soft_mode_along_a_b_c_per_cm": {"r²SCAN+rVV10": [148, 154, 148], "PBEsol": [154, 147, 206], "LDA": [160, 154, 211]}, "its_share_of_the_ions'_permittivity": {"r²SCAN+rVV10": [0.25, 0.28, 0.1], "PBEsol": [0.21, 0.3, 0.13], "LDA": [0.2, 0.28, 0.12]}, "the_cell's_lowest_and_highest_optical_vibration_per_cm": {"PBEsol": [90, 745]}, "gap_eV": {"r²SCAN+rVV10": 2.88, "PBEsol": 2.19, "LDA": 2.45, "HSE06": 3.86, "dielectric-dependent hybrid": 4.41}, "dielectric-dependent_hybrid's_share_of_exact_exchange": 0.229, "space_group": {"r²SCAN+rVV10": "P2_1/m", "PBEsol": "P2_1/m", "LDA": "P2_1/m"}, "a_b_c_A": {"r²SCAN+rVV10": [3.957, 3.957, 4.114], "PBEsol": [3.963, 3.963, 4.116], "LDA": [3.926, 3.926, 4.079]}, "angles_deg": {"r²SCAN+rVV10": [90.0, 89.8, 90.0], "PBEsol": [90.0, 90.1, 90.0], "LDA": [90.0, 90.1, 90.0]}, "volume_per_formula_unit_A3": {"r²SCAN+rVV10": 64.41, "PBEsol": 64.66, "LDA": 62.86}, "mean_polar_shift_of_Sn_along_a_b_c_A": {"r²SCAN+rVV10": [0.0, 0.0, 0.0], "PBEsol": [0.0, 0.0, 0.0], "LDA": [0.0, 0.0, 0.0]}, "mean_angle_at_the_anions_that_join_octahedra_deg": {"r²SCAN+rVV10": 158.1, "PBEsol": 155.5, "LDA": 155.4}, "as_a_film": {"normal_along_a_b_c": [0.0, 0.0, 1.0], "mean_stress_in_the_plane_GPa": {"r²SCAN+rVV10": -5.6, "PBEsol": -5.6, "LDA": -6.0}, "energy_over_the_stress-free_cell_meV_per_formula_unit": {"r²SCAN+rVV10": 47.3, "PBEsol": 45.1, "LDA": 47.3}}, "what_explains_them_in_r²SCAN+rVV10": {"by_element": {"Sr": {"mean_bond_A": 2.656, "shortest_bond_A": 2.468, "coordination": 8.4, "largest_shift_A": 0.13, "mean_PBEsol_born_charge_along_a_b_c_e": [2.5, 2.47, 2.63]}, "Sn": {"mean_bond_A": 2.041, "shortest_bond_A": 2.022, "coordination": 6.0, "largest_shift_A": 0.0, "mean_PBEsol_born_charge_along_a_b_c_e": [4.21, 4.23, 4.34]}, "O": {"largest_shift_A": 0.44, "mean_PBEsol_born_charge_along_a_b_c_e": [-2.24, -2.23, -2.32]}}, "framework's_bonds": {"ideal": 24, "lost": 0, "new": 0}, "valence_edge": {"over_the_mean_potential_at_the_oxygen_cores_eV": 121.81, "elements'_shares": {"O": 0.94}}, "conduction_edge": {"over_the_mean_potential_at_the_oxygen_cores_eV": 124.69, "elements'_shares": {"Sn": 0.48, "O": 0.47, "Sr": 0.05}}}, "changes": {"from": "perovskite SrSnO₃, as a (001) film at 0% biaxial strain", "1000 over the static permittivity normal to the film": {"r²SCAN+rVV10": -6.0, "PBEsol": -5.0, "LDA": -5.0, "methods_agree_on_the_sign": "yes"}, "1000 over the mean static permittivity": {"r²SCAN+rVV10": 1.6, "PBEsol": 3.6, "LDA": 3.3, "methods_agree_on_the_sign": "yes"}, "the permittivity between fields of ±1 MV/cm normal to the film": {"r²SCAN+rVV10": 1.8, "PBEsol": 1.5, "LDA": 1.4, "methods_agree_on_the_sign": "yes"}, "the gap, in eV": {"r²SCAN+rVV10": 0.21, "PBEsol": 0.19, "LDA": 0.19, "HSE06": 0.23, "dielectric-dependent hybrid": 0.27, "methods_agree_on_the_sign": "yes"}}, "r²SCAN+rVV10_structure": {"cell_A": [[3.974, 0.0, 4.114], [-3.94, 0.0, 4.114], [0.0, -7.913, 0.0]], "fractional_positions": {"Sr": "0.9951 0.9786 0.5000; 0.0049 0.0214 0.0000; 0.5048 0.4791 0.5000; 0.4952 0.5209 0.0000", "Sn": "0.0000 0.5000 0.7500; 0.0000 0.5000 0.2500; 0.5000 0.0000 0.7500; 0.5000 0.0000 0.2500", "O": "0.0730 0.4917 0.5000; 0.9270 0.5083 0.0000; 0.2750 0.2747 0.7978; 0.4269 0.0298 0.5000; 0.2750 0.2747 0.2022; 0.5731 0.9702 0.0000; 0.2250 0.7751 0.7782; 0.2250 0.7751 0.2218; 0.7750 0.2249 0.7218; 0.7250 0.7253 0.7022; 0.7750 0.2249 0.2782; 0.7250 0.7253 0.2978"}}, "run_times": ["a search with the learned potential PET-MAD, 2 runs (20 atoms): 63 to 77 s each on 16 vCPUs (AMD EPYC, Intel Xeon).", "PBEsol relaxation in VASP, 6 runs (20 atoms): 120 to 254 s each on 16 vCPUs (AMD EPYC, Intel Xeon).", "PBEsol forces on displaced atoms in VASP, 5 runs (20 atoms): 536 to 1,072 s each on 16 vCPUs (AMD EPYC).", "r²SCAN+rVV10 relaxation in VASP, 2 runs (20 atoms): 648 to 979 s each on 16 vCPUs (AMD EPYC).", "PBEsol permittivity and Born charges by perturbation theory in VASP, 3 runs (20 atoms): 798 to 2,349 s each on 16 vCPUs (AMD EPYC).", "r²SCAN+rVV10 forces on displaced atoms in VASP, 8 runs (20 atoms): 508 to 1,306 s each on 16 vCPUs (AMD EPYC, Intel Xeon).", "r²SCAN+rVV10 relaxation under constant forces in VASP (20 atoms): 866 s on 16 vCPUs (Intel Xeon).", "r²SCAN+rVV10 levels on a fine mesh in VASP (20 atoms): 313 s on 16 vCPUs (AMD EPYC).", "PBEsol relaxation under constant forces in VASP (20 atoms): 204 s on 16 vCPUs (AMD EPYC).", "PBEsol levels on a fine mesh in VASP, 3 runs (20 atoms): 146 to 277 s each on 16 vCPUs (AMD EPYC, Intel Xeon).", "LDA relaxation in VASP, 2 runs (20 atoms): 125 to 261 s each on 16 vCPUs (AMD EPYC, Intel Xeon).", "LDA forces on displaced atoms in VASP, 3 runs (20 atoms): 197 to 669 s each on 16 vCPUs (AMD EPYC).", "LDA permittivity and Born charges by perturbation theory in VASP (20 atoms): 1,802 s on 16 vCPUs (Intel Xeon).", "LDA relaxation under constant forces in VASP (20 atoms): 186 s on 16 vCPUs (AMD EPYC).", "LDA levels on a fine mesh in VASP (20 atoms): 127 s on 16 vCPUs (AMD EPYC).", "HSE06 single point in VASP, 2 runs (20 atoms): 473 to 765 s each on 32 vCPUs (AMD EPYC, Intel Xeon).", "dielectric-dependent hybrid single point in VASP (20 atoms): 408 s on 32 vCPUs (AMD EPYC)."]}